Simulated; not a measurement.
{"formula": "CdGeN2", "space_group": "I-42d", "property": "point defect", "of": {"defect": "N vacancy"}, "method": {"name": "HSE06 supercell at one k-point, with the atoms held where r²SCAN left them after a search in PBEsol, and corrected for its size", "program": "VASP 6.6.1, with our DFT code for the band gap and the permittivities, and pydefect 0.10.1 for the correction", "known_error": "Seven anion vacancies' levels were 0.5 eV from measured ones on average."}, "notes": ["Charges from +3 to −1 were calculated, in a supercell of 64 atoms whose images lie 9.8 Å apart. There, at one mean-value k-point, away from Γ, VASP relaxed eleven defect structures with PBEsol, and then, with r²SCAN, the best at each charge that the defect held. A relaxation stops, often at its first step in the second functional, once it is predicted to gain under 4 meV more in the first or 8 meV in the second, and that gain is counted. One that runs out of steps may have up to 50 meV left. The size correction (after Kumagai and Oba) uses a static permittivity of 11.3 to 12.5 by axis.", "A shallow level's depth isn't the hybrid's own, since the model takes its mass and permittivity from the study in r²SCAN.", "The remaining notes are on the crystal's structure and ground state.", "The gap in r²SCAN is typically 20 to 30% too narrow, by our tests."], "caution": "Some of these results are doubtful; see the notes after them.", "structure": {"cell": {"a": 4.92, "c": 8.624}, "sites": [["Cd", "4a", 0, 0, 0], ["Ge", "4b", 0, 0, 0.5], ["N", "8d", 0.3186, 0.25, 0.125]], "relaxed_in": "r²SCAN", "starting_structure": "a calculated one from the Materials Project"}, "values": {"host_band_gap_eV": 2.02, "stable_charges": [3, 1, 0], "further_charges_may_be_stable": true, "transition_levels": [{"charges": "+3/+1", "above_valence_band_eV": 0.56, "below_conduction_band_eV": 1.46}, {"charges": "+1/0", "above_valence_band_eV": 2.01, "below_conduction_band_eV": 0.02, "kind": "shallow donor"}]}, "ground_state": {"method": "r²SCAN", "program": "our DFT code", "energy_above_hull_meV_per_atom": 10, "magnetic_order": "none"}, "notes_on_the_results": {"notes": ["VASP then ran HSE06 on five of the defect's structures and on the perfect cell, with the atoms held. Those are the states that were stable in r²SCAN or might become so, and the hybrid hasn't tested any other charge. The valence-band top is the perfect cell's highest level, moved by r²SCAN's step from its k-point to the true top, and the gap of 2.0 eV is HSE06's by our DFT code.", "As the Fermi level rises through the gap, the defect's charge goes from +3 to +1, then 0. (+3/+1) lies 0.56 eV above the valence-band top and 1.46 eV below the conduction-band bottom. It takes more than one electron at once, but there the charge +2 lies 0.07 eV higher, so near that a negative U isn't shown. (+1/0) is shallow: no deeper state of its electron was found, and a hydrogen-like model with a calculated band mass of 0.16 free-electron masses binds it by roughly 0.016 eV. No negative state was found to be stable in the gap (though the crossing (+1/−1) lies only 0.30 eV inside the conduction band).", "Counting from the valence-band top, the study from r²SCAN's energies, in the same gap, has (+3/+2) at 0.50 eV; (+2/+1) at 0.51 eV; (+1/0) shallow, about 0.016 eV from the conduction-band bottom by a hydrogen-like model.", "At a charge of +3, its 2 nearest Ge (at first 1.86 Å away) move about 0.4 Å outwards, and its 2 nearest Cd (at first 2.27 Å away) move about 0.2 Å outwards. At a charge of +1, its 2 nearest Ge (at first 1.86 Å away) move by under 0.05 Å on average, and its 2 nearest Cd (at first 2.27 Å away) move about 0.05 Å inwards.", "Not every starting structure settled in the search for a distortion that traps an electron at a charge of +3, so a lower state at a charge of +2 may have been missed.", "The remaining notes are on the crystal's structure and ground state.", "The crystal lies 10 meV per atom above another structure of this formula, one from the Materials Project in space group Pna2_1."]}, "run_times": {"this_property": ["Our DFT code, r²SCAN single point (8 atoms, 5×5×5 k-mesh): 8 s on 4 vCPUs (AMD EPYC).", "Our DFT code, HSE06 single point with band energies (8 atoms, 128 k-points, bands at 1 k-point): 18 s on 16 vCPUs (AMD EPYC).", "Our DFT code, r²SCAN single point with band energies (8 atoms, 6×6×6 k-mesh, bands at 4 k-points): 10 s on 4 vCPUs (AMD EPYC).", "Our DFT code, r²SCAN DFPT Γ-point phonons, permittivity and Born charges with their ground state (8 atoms, 200 k-points, 600-point k-mesh for the density and further k-points of its own for the field's response): 42 s on 16 vCPUs (AMD EPYC).", "pydefect, finite-size charge corrections, 16 runs: 1 to 3 s each on 4 vCPUs (AMD EPYC), summing to 36 s.", "Its runs, timed or not, include those on the perfect crystal, and the semilocal search for the defect's structures."]}}